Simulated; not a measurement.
{"reaction": "Zr(NMe2)3(SH) → Zr(NMe2)3 + SH", "what": "Loss of SH from tris(dimethylamido)(sulfanyl)zirconium as a radical, in the gas", "ligands": {"NMe2": "dimethylamido", "SH": "sulfanyl"}, "about": "Each species is calculated as one uncharged molecule in vacuum, in its lowest form found, whatever its form in a real solid, liquid or vapour. Molecules are chosen to fill series, and some have never been made.", "series": ["Loss of SH from M(NMe2)3(SH) as a radical, in the gas", "Loss of X from Zr(NMe2)3X as a radical, in the gas", "Loss of SH from Zr(SH)Z3 as a radical, in the gas"], "method": {"program": "The DFT code, in Gaussian basis sets, with all electrons and scalar relativity (X2C).", "structures": "Shapes, conformers and spins were searched with the learned potential OrbMol-v2. The lowest few of each spin were then relaxed in PBE0-D3(BJ), which also gave the harmonic vibrations. That used x2c-TZVPPall on C and H, and the energies' basis on other atoms.", "energies": "Single points on those structures, each with a search for lower electronic states, in x2c-TZVPPall (quadruple zeta from K on) with added diffuse functions, and with no counterpoise correction. Open shells are unrestricted, and so is a singlet where that lowers it. Each species has the spin that is lowest in ωB97M-V, which is the main method. ωB97M(2) is a double hybrid. Its second-order term can fail badly for a partly filled d shell, above all in the first row.", "CCSD(T)": "On restricted Hartree–Fock orbitals, in x2c-TZVPPall, plus MP2's change on going to x2c-QZVPPall with added diffuse functions. Hf to Hg instead have cc-pwCVTZ-PP and cc-pwCVQZ-PP, with core potentials. The valence is correlated, with any shells just under it, and the rest is frozen. It isn't extrapolated to a complete basis.", "thermal_terms": "An ideal gas at 1 bar, of rigid rotors with PBE0-D3(BJ)'s unscaled harmonic vibrations. The entropy of modes under about 100 cm⁻¹ is damped by Grimme's formula. Only one conformer counts, so entropies and free energies of floppy molecules are rough. All the methods share these terms, and the spin–orbit shift.", "charges_and_bond_orders": "Intrinsic charges and spin populations come from the DFT code's own form of intrinsic atomic orbitals, and bond orders are Wiberg–Mayer indices in similar orbitals.", "spin_orbit_coupling": "Its shift is that of self-consistent two-component PBE0, in a triple-zeta basis with spin–orbit core potentials on heavy atoms. A light degenerate radical has its first-order lowering instead, and a free F, Cl or Br atom has its hydride's shift plus that lowering (an atom's from the DFT code's built-in PBE atom)."}, "check_against_measurements": "This reaction counts as unchecked, as the check had too few cases like it. On 30 measured transition metals' bond enthalpies (nearly all to F, Cl or methyl, and none of them to Zr or Hf), ωB97M-V is off by a mean of 18 kJ/mol (4.8%), and passes the marks that were set beforehand.", "check_of_the_search": "Of 139 random reactions that were searched again, with 2.5 times the effort and other random starts, 0 of 263 species and 2 of 32 saddles came out over 4 kJ/mol lower. The largest fall in a barrier was 41 kJ/mol (13%). The reaction enthalpies moved by a mean of 0.1 kJ/mol (0.04%). That leaves out 1 whose repeat hadn't ended.", "products_less_reactants": {"enthalpy_at_298_K_kJ_per_mol": {"ωB97M-V": 405.7, "PBE0-D3(BJ)": 396.7, "r²SCAN-D4": 394.5, "ωB97M(2)": 405.7, "CCSD(T)": 400.2}, "agreement": "The 5 values agree on its sign. They span 11 kJ/mol, or 3% of ωB97M-V's.", "its_parts_kJ_per_mol": {"ωB97M-V electronic energy": 413.3, "spin–orbit shift": -2.2, "PBE0-D3(BJ) zero-point energy": -7.7, "heating to 298 K": 2.3}, "PBE0-D3(BJ)_entropy_at_298_K_J_per_mol_K": 140, "ωB97M-V_Gibbs_energy_at_1_bar_kJ_per_mol": {"298 K": 364, "500 K": 334, "700 K": 305}, "D3(BJ)_dispersion's_part_of_PBE0's_value_kJ_per_mol": 14.8}, "the_broken_bond_in_PBE0-D3(BJ)": {"ligand": "SH", "distances_Å": {"Zr–S": 2.513}, "bond_order": 0.84, "relaxed_force_constant_N_per_m": 151, "ligand's_intrinsic_charge_e": -0.46, "ligand's_Bader_charge_e": -0.66, "electronic_energy_to_part_the_unrelaxed_fragments_kJ_per_mol": 420, "their_relaxation_afterwards_kJ_per_mol": {"the rest": -16, "the ligand": 0}}, "ceilings_on_the_rate": {"method": "A rough ceiling, as no path was searched: the equilibrium constant, times the rate at which the two products would rejoin if every collision of hard spheres 5 Å across did so, and at most kT/h. A barrier to rejoining, a change of spin or the need to line up makes the real rate lower, perhaps by powers of ten. It's the forward rate alone, in the high-pressure limit, so a small molecule at a reactor's pressure can be far slower, and a surface far faster. The rates aren't checked against measurements, and an error of 10 kJ/mol changes one 8-fold at 300 °C. The methods share their entropies, whose error can be tenfold too, and isn't in the spread.", "200 °C": {"log10_of_the_rate_per_s": {"ωB97M-V": -27.5, "PBE0-D3(BJ)": -26.5, "r²SCAN-D4": -26.2, "ωB97M(2)": -27.5, "CCSD(T)": -26.9}, "spread_across_methods_in_powers_of_ten": 1.2, "in_ωB97M-V": {"set_by": "the products' parting", "ΔH_kJ_per_mol": 405, "log10_of_the_prefactor_of_exp(−ΔH/RT)_per_s": 17.2}}, "300 °C": {"log10_of_the_rate_per_s": {"ωB97M-V": -19.7, "PBE0-D3(BJ)": -18.8, "r²SCAN-D4": -18.6, "ωB97M(2)": -19.7, "CCSD(T)": -19.2}, "spread_across_methods_in_powers_of_ten": 1.0, "in_ωB97M-V": {"set_by": "the products' parting", "ΔH_kJ_per_mol": 404, "log10_of_the_prefactor_of_exp(−ΔH/RT)_per_s": 17.1}}, "400 °C": {"log10_of_the_rate_per_s": {"ωB97M-V": -14.2, "PBE0-D3(BJ)": -13.5, "r²SCAN-D4": -13.3, "ωB97M(2)": -14.2, "CCSD(T)": -13.8}, "spread_across_methods_in_powers_of_ten": 0.9, "in_ωB97M-V": {"set_by": "the products' parting", "ΔH_kJ_per_mol": 403, "log10_of_the_prefactor_of_exp(−ΔH/RT)_per_s": 17.1}}}, "species": [{"species": "Zr(NMe2)3(SH)", "name": "tris(dimethylamido)(sulfanyl)zirconium", "formula": "C6H19N3SZr", "spin": "singlet", "starts_relaxed": {"by the learned potential": 36, "by DFT, until clearly higher": 2}, "in_PBE0-D3(BJ)": {"bonds_to_the_centre": [{"ligand": "NMe2", "count": 3, "distances_Å": {"Zr–N": 2.028}, "bond_order": 1.01, "relaxed_force_constant_N_per_m": 297, "ligand's_intrinsic_charge_e": -0.29}, {"ligand": "SH", "count": 1, "distances_Å": {"Zr–S": 2.513}, "bond_order": 0.84, "relaxed_force_constant_N_per_m": 151, "ligand's_intrinsic_charge_e": -0.46}], "angles_degrees": {"N–Zr–N": [109, 110, 112], "N–Zr–S": [105, 110, 111]}, "centre's_charge_e": {"intrinsic": 1.29, "Bader": 2.32}, "dipole_moment_D": 3.22, "highest_filled_level_eV": -6.22, "orbital_gap_eV": 5.81, "zero_point_energy_kJ_per_mol": 663.2, "entropy_at_298_K_J_per_mol_K": 581, "strongest_harmonic_infrared_bands_[cm⁻¹,km/mol]": [[978, 352], [1293, 153], [2970, 174], [2977, 411], [3016, 210]], "atoms_Å": "Zr 0.000 0.000 0.000; C -2.471 -1.085 -1.165; N -1.038 -1.268 -1.194; C -0.621 -2.267 -2.139; H -2.865 -0.789 -2.147; H -2.993 -2.001 -0.854; H -2.751 -0.292 -0.461; H -1.049 -3.251 -1.902; H 0.466 -2.370 -2.135; H -0.935 -2.017 -3.163; C 0.218 0.550 2.844; N -0.540 -0.270 1.927; C -1.545 -1.067 2.577; H 0.774 -0.055 3.573; H 0.949 1.167 2.305; H -0.427 1.242 3.401; H -2.093 -1.662 1.844; H -2.269 -0.443 3.119; H -1.102 -1.760 3.305; C 2.398 -0.071 -1.643; N 1.984 -0.306 -0.281; C 3.082 -0.598 0.599; H 1.534 0.154 -2.284; H 2.894 -0.949 -2.080; H 3.086 0.782 -1.726; H 2.723 -0.763 1.617; H 3.621 -1.503 0.286; H 3.812 0.223 0.627; S -0.627 2.379 -0.512; H -0.014 2.386 -1.709"}}, {"species": "Zr(NMe2)3", "name": "tris(dimethylamido)zirconium", "formula": "C6H18N3Zr", "spin": "doublet", "⟨S²⟩_in_ωB97M-V": 0.752, "starts_relaxed": {"by the learned potential": 32, "by DFT, until clearly higher": 1}, "in_PBE0-D3(BJ)": {"bonds_to_the_centre": [{"ligand": "NMe2", "count": 3, "distances_Å": {"Zr–N": 2.038}, "bond_order": 1.01, "relaxed_force_constant_N_per_m": 280, "ligand's_intrinsic_charge_e": -0.32}], "angles_degrees": {"N–Zr–N": [120]}, "centre's_charge_e": {"intrinsic": 0.97, "Bader": 1.82}, "centre's_intrinsic_spin_population": 1.06, "dipole_moment_D": 0.15, "highest_filled_level_eV": -3.89, "orbital_gap_eV": 3.01, "zero_point_energy_kJ_per_mol": 639.4, "entropy_at_298_K_J_per_mol_K": 526, "strongest_harmonic_infrared_bands_[cm⁻¹,km/mol]": [[549, 135], [982, 383], [1288, 153], [2968, 727], [3006, 228]], "atoms_Å": "Zr 0.000 0.000 0.000; C 1.768 2.464 -0.883; N 0.737 1.900 -0.054; C 0.171 2.877 0.843; H 2.158 1.722 -1.584; H 1.389 3.305 -1.481; H 2.613 2.841 -0.289; H 0.935 3.313 1.503; H -0.584 2.424 1.495; H -0.311 3.705 0.303; C -2.217 -1.719 1.071; N -1.838 -0.353 0.808; C -2.877 0.574 1.168; H -1.401 -2.409 0.830; H -3.095 -2.025 0.484; H -2.457 -1.877 2.132; H -3.108 0.536 2.243; H -2.591 1.600 0.924; H -3.810 0.362 0.627; C 2.380 -1.300 -1.291; N 0.989 -1.499 -0.965; C 0.509 -2.780 -1.409; H 2.557 -1.315 -2.376; H 3.017 -2.074 -0.840; H 2.740 -0.338 -0.911; H -0.555 -2.899 -1.192; H 0.632 -2.901 -2.495; H 1.046 -3.610 -0.926"}}, {"species": "SH", "name": "sulfanyl radical", "formula": "HS", "smiles": "[SH]", "spin": "doublet", "⟨S²⟩_in_ωB97M-V": 0.753}], "run_times": ["search over shapes, conformers and spins, with the learned potential OrbMol-v2, 3 runs (2 to 30 atoms): 11 to 437 s each on 4 vCPUs (AMD EPYC).", "PBE0-D3(BJ) relaxations and vibrations, in the DFT code, 2 runs (28 to 30 atoms): 262 to 620 s each on 16 vCPUs (AMD EPYC).", "single points in four functionals, with PBE0's charges and bond orders, in the DFT code, 2 runs (28 to 30 atoms): 202 to 222 s each on 16 vCPUs (AMD EPYC).", "PBE0-D3(BJ) relaxations and vibrations, in the DFT code (2 atoms): 5 s on 4 vCPUs (AMD EPYC).", "single points in four functionals, with PBE0's charges and bond orders, in the DFT code (2 atoms): 8 s on 4 vCPUs (AMD EPYC).", "PBE0 single points without and with spin–orbit coupling, in the DFT code, 2 runs (28 to 30 atoms): 72 to 133 s each on 8 vCPUs (AMD EPYC).", "CCSD(T) in a triple-zeta basis, and MP2 in a quadruple-zeta one, in the DFT code, 2 runs (28 to 30 atoms): 55 to 113 s each on one H200.", "PBE0 single points without and with spin–orbit coupling, in the DFT code (2 atoms): 4 s on 4 vCPUs (AMD EPYC).", "CCSD(T) in a triple-zeta basis, and MP2 in a quadruple-zeta one, in the DFT code (2 atoms): 4 s on 4 vCPUs (AMD EPYC).", "PBE0-D3(BJ) single points of the two unrelaxed fragments, in the DFT code (28 atoms): 46 s on 8 vCPUs (AMD EPYC)."]}